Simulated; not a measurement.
{"formula": "SrNiF4", "space_group": "Cmc2_1", "property": "spontaneous polarisation and its reversal", "method": {"name": "r²SCAN+U (U = 2.4 eV on Ni), by the Berry phase along a path from a relaxed non-polar structure, at 0 K", "program": "The DFT code, with our own scripts for that structure, the path, the branch and the barrier", "known_error": "In our tests on 22 ferroelectric phases, the polarisation at 0 K was typically 28% from the one measured at finite temperature and usually too high, by half or more in all five with barriers under 5 meV per atom. At worst it was 6.6 times the measured one in SrBi₂Ta₂O₉ and 3.5 times in Sn₂P₂S₆, or 1.9 and 2.3 times other published values, which we took up only after seeing those misses. No measurement tests the barrier or the field."}, "notes": ["The polarisation is the change from the reference, a non-polar structure halfway to the reversed crystal, on the one branch that the Berry phase follows over 7 points of a path from there to the crystal, which are interpolated and not relaxed. It is the charge that this route carries, and one that moves other atoms, or turns whole molecules, can give another size or the opposite sign.", "The reference was relaxed with its symmetry held, and is given with its own axes, origin and order of sites.", "The reference is the top of the path. Another route could be easier.", "The ideal field comes from the path's steepest slope of the energy against the polarisation, with the whole crystal turning over at once. Real crystals switch at far lower fields, by moving the walls between domains, if they don't break down first.", "Of six far references that were found, DFT was given only the two that a learned potential, PET-OMat, chose after relaxing each itself. No value here is the potential's.", "References were sought only in the cell of the crystal's magnetic order. An antipolar order that needs a larger cell wasn't tried, and could lie far lower, even below the crystal.", "The remaining notes are on the crystal's structure and ground state.", "In our tests on five chlorides and bromides, the gap in r²SCAN with a U was up to 1.5 eV too narrow. We have tested no fluoride, whose gap may be several eV too narrow.", "r²SCAN+U can choose the wrong magnetic order, or give one to a crystal that really has none."], "caution": "Some of these results are doubtful; see the notes after them.", "structure": {"cell": {"a": 4, "b": 14.393, "c": 5.588}, "sites": [["Sr", "4a", 0, 0.1558, 0], ["Ni", "4a", 0, 0.4129, 0.0545], ["F", "4a", 0, 0.0863, 0.5695], ["F", "4a", 0, 0.2962, 0.2499], ["F", "4a", 0, 0.3364, 0.7624], ["F", "4a", 0, 0.4656, 0.3906]], "relaxed_in": "r²SCAN+U (U = 2.4 eV on Ni)", "starting_structure": "a calculated one from the Materials Project"}, "values": {"spontaneous_polarisation_μC_per_cm2": 12.5, "switching_barrier_upper_bound_meV_per_atom": 39.5, "polar_well_depth_upper_bound_meV_per_atom": 39.5, "ideal_switching_field_upper_bound_MV_per_cm": 57.9, "its_components_along_the_axes_μC_per_cm2": {"c": -12.5}, "quanta_between_branches_μC_per_cm2": {"c": 55.7}, "shifts_along_the_polarisation_Å": {"Sr": 0.31, "Ni": 0.01, "F1": -0.08, "F2": 0.33, "F3": 0.22, "F4": -0.47}, "reference_band_gap_eV": 5.27, "reference_energy_above_the_crystal_meV_per_atom": 39.5, "reference_structure": {"space_group": "Cmcm", "cell": {"a": 4.071, "b": 14.563, "c": 5.509}, "sites": [["Sr", "4c", 0, 0.3388, 0.25], ["Ni", "4c", 0, 0.0939, 0.25], ["F", "4a", 0, 0, 0], ["F", "4c", 0, 0.6005, 0.25], ["F", "8f", 0, 0.19, 0.5039]]}}, "ground_state": {"method": "r²SCAN+U", "program": "dft", "energy_above_hull_meV_per_atom": 14, "magnetic_order": "antiferromagnetic"}, "notes_on_the_results": {"notes": ["The shifts of the crystal's sites run from the reference to the crystal, and are measured from the mean of the F atoms. The largest shift in any direction is 0.69 Å, of F.", "The path has a gap at every point that was calculated.", "Another reference, in space group Cmcm, lies 74.8 meV per atom above the crystal. Its unrelaxed path's barrier is 74.8 meV per atom. By that route the polarisation would be 15.3 μC/cm² along +c, since other atoms end in other places, and so more or less charge is carried across the crystal.", "The search went on to far references, which take a large shear, or a shift of over 1.2 Å for some atom or 0.56 Å as a root mean square. Their paths' values are printed only for comparison, since a real crystal may well not switch by so long a route.", "A far one, in space group C222_1, lies 166 meV per atom above the crystal. Its unrelaxed path's barrier is 233 meV per atom, and it carries 1.4 μC/cm².", "A far one, in space group P-1, lies 196 meV per atom above the crystal. Its unrelaxed path's barrier is 329 meV per atom, and it carries 40.3 μC/cm²."]}, "run_times": {"this_property": ["r²SCAN+U relaxation, 6 runs (24 atoms, spin-polarised): from 15 s (24 k-points, 2 steps) to 56 s (36 k-points, 10 steps) on 16 vCPUs (AMD EPYC), summing to 2.7 min.", "r²SCAN+U single point, 4 runs (24 atoms, spin-polarised): from 14 s (120 k-points) to 57 s (140 k-points) on 16 vCPUs (AMD EPYC), summing to 2.4 min.", "r²SCAN+U single point with band energies, 9 runs (24 atoms, spin-polarised): from 21 s (120 k-points, bands at 42 k-points) to 67 s (120 k-points, bands at 68 k-points) on 16 vCPUs (AMD EPYC), summing to 6.0 min.", "r²SCAN+U single point with Berry-phase polarisation, 34 runs (24 atoms, spin-polarised): from 11 s (60 k-points) to 39 s (80 k-points) on 16 vCPUs (AMD EPYC), summing to 15 min.", "The learned potential PET-OMat, screening of polarisation-switching paths (24 atoms, 6 paths): 43 s on 4 vCPUs (AMD EPYC).", "Together these used 7.0 vCPU-hours."]}}